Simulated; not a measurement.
{"formula": "K3RhF6", "space_group": "C2/m", "property": "refractive index and optical absorption", "method": {"name": "r²SCAN by independent particles, moved to HSE06's gap, without excitons, local fields, phonons or spin–orbit coupling", "program": "dft", "known_error": "In our tests on 54 crystals with direct gaps over 1.2 eV, it missed the refractive index measured below the gap by 3% on average, while Abbe numbers were about a quarter too high, and absorption near the edge was often only half the measured."}, "notes": ["If this gap lies between the filled and the empty d levels of Rh, excitations within that shell can absorb light far below it.", "The onsets share the error of HSE06's gap. In our tests on 13 compounds of Ru, Rh or Os without moments, to which it gave under 2.3 eV, HSE06's gap was always wider than the measured one, by 0.35 eV on average.", "Coordinates of k are in the reciprocal axes of the conventional cell.", "The remaining notes are on the crystal's structure and ground state.", "In our tests on compounds of Rh, Ir, Pd, Pt or Au with oxygen or a halogen, the gap in r²SCAN was typically 30 to 50% narrower than HSE06's, which may itself be too wide."], "caution": "Some of these results are doubtful; see the notes after them.", "structure": {"cell": {"a": 10.421, "b": 6.055, "c": 6.324, "beta": 123.15}, "sites": [["K", "2a", 0, 0, 0], ["K", "4i", 0.2396, 0, 0.7274], ["Rh", "2d", 0, 0.5, 0.5], ["F", "4i", 0.289, 0, 0.19], ["F", "8j", 0.0591, 0.2702, 0.3449]], "relaxed_in": "r²SCAN", "starting_structure": "a calculated one from the Open Quantum Materials Database"}, "values": {"refractive_index_at_long_wavelengths": 1.49, "electronic_permittivity": 2.21, "refractive_index_at_589_nm": 1.5, "birefringence_at_long_wavelengths": 0.006, "birefringence_at_589_nm": 0.007, "abbe_number": 65, "onset_of_direct_absorption_at_1_per_μm_eV": 4.78, "onset_above_band_gap_eV": 0.07, "onset_of_direct_absorption_at_10_per_μm_eV": 8.1, "direct_absorption_at_589_nm_per_μm": 0, "efficiency_of_an_ideal_solar_cell_0.5_μm_thick_by_direct_absorption_percent": 0.0}, "ground_state": {"method": "r²SCAN", "program": "dft", "energy_above_hull_meV_per_atom": 18, "magnetic_order": "none"}, "notes_on_the_results": {"notes": ["Every transition is moved up by 1.90 eV, which makes the least direct gap 4.72 eV, as in HSE06. That is also its band gap.", "The transition across r²SCAN's least direct gap, at the zone-boundary point k = (1, 0, 0), is forbidden or nearly so: its Kane energy 2|p|²/m is under 0.01 eV. No transition at that point up to 3.0 eV higher has a mean Kane energy of 1 eV.", "The polarisations' onsets lie close together: their spread, from where one reaches 1 per μm to where all do, is 0.02 eV.", "Up to 12 eV, the mean ε₂, smoothed by 0.1 eV, has peaks of 4.1 at 8.4 eV and 8.1 at 9.3 eV.", "Spin–orbit coupling, which is left out, narrows the least direct gap by 0.10 eV, and may move the onsets by as much.", "The remaining notes are on the crystal's structure and ground state.", "The crystal lies 18 meV per atom above another structure of this formula, one built by analogy with a form of K₃RhCl₆, in space group P2_1/c."]}, "run_times": {"this_property": ["HSE06 single point with band energies (10 atoms, 60 k-points, bands at 6 k-points): 21 s on 16 vCPUs (Intel Xeon).", "r²SCAN single point with independent-particle optics (10 atoms, 5×5×5 k-mesh, 83 bands, k·p interpolation between the k-points): 40 s on 4 vCPUs (Intel Xeon).", "r²SCAN single point with independent-particle optics (10 atoms, 5×5×5 k-mesh, 1 k-point for the optics, 23 empty bands): 17 s on 4 vCPUs (Intel Xeon).", "Together these used 9.4 vCPU-minutes."]}}